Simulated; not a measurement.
{"formula": "K5AgO2S", "space_group": "P4/mmm", "property": "point defect", "of": {"defect": "F on O's site"}, "method": {"name": "HSE06 supercell at one k-point, with the atoms held where r²SCAN+rVV10 left them after a search in PBEsol, and corrected for its size", "program": "VASP 6.6.1, with our DFT code for the band gap and the permittivities, and pydefect 0.10.1 for the correction"}, "notes": ["Charges from +1 to −1 were calculated, in a supercell of 54 atoms whose images lie 11.6 Å apart. There, at one mean-value k-point, away from Γ, VASP relaxed eleven defect structures with PBEsol, and then, with r²SCAN+rVV10, the best at each charge that the defect held. A relaxation stops, often at its first step in the second functional, once it is predicted to gain under 4 meV more in the first or 8 meV in the second, and that gain is counted. One that runs out of steps may have up to 50 meV left. The size correction (after Kumagai and Oba) uses a static permittivity of 7.2 to 8.4 by axis.", "Only the nearest neighbours are listed, so longer bonds may be left out.", "The remaining notes are on the crystal's structure and ground state.", "r²SCAN+rVV10 puts Cu's and Ag's filled d levels too high, so such a compound's gap is typically 0.6 to 1.1 eV too narrow, and can close."], "caution": "Some of these results are doubtful; see the notes after them.", "structure": {"cell": {"a": 5.166, "c": 9.114}, "sites": [["K", "1a", 0, 0, 0], ["K", "4i", 0, 0.5, 0.2394], ["Ag", "1b", 0, 0, 0.5], ["O", "2g", 0, 0, 0.2803], ["S", "1c", 0.5, 0.5, 0]], "relaxed_in": "r²SCAN+rVV10", "starting_structure": "a calculated one from the Open Quantum Materials Database"}, "values": {"host_band_gap_eV": 2.93, "stable_charges": [1, 0, -1], "transition_levels": [{"charges": "+1/0", "above_valence_band_eV": 2.25, "below_conduction_band_eV": 0.69}, {"charges": "0/-1", "above_valence_band_eV": 2.69, "below_conduction_band_eV": 0.24}]}, "ground_state": {"method": "r²SCAN+rVV10", "program": "our DFT code", "energy_above_hull_meV_per_atom": 33, "magnetic_order": "none"}, "notes_on_the_results": {"notes": ["VASP then ran HSE06 on three of the defect's structures and on the perfect cell, with the atoms held. Those are the states that were stable in r²SCAN or might become so, and the hybrid hasn't tested any other charge. The valence-band top is the perfect cell's highest level, moved by r²SCAN's step from its k-point to the true top, and the gap of 2.9 eV is HSE06's by our DFT code.", "As the Fermi level rises through the gap, the defect's charge goes from +1 to 0, then −1. (+1/0) lies 2.25 eV above the valence-band top and 0.69 eV below the conduction-band bottom. (0/−1) lies 2.69 eV above the valence-band top and 0.24 eV below the conduction-band bottom.", "Counting from the valence-band top, the study from r²SCAN+rVV10's energies, in the same gap, has (+1/0) at 2.06 eV; (0/−1) at 2.55 eV.", "At a charge of +1, it has 1 Ag at 2.07 Å and 5 K at 2.63 to 2.68 Å, where O had 1 Ag at 2.00 Å and 5 K at 2.55 to 2.61 Å. At a charge of 0, with one unpaired electron and 49% of the atoms' spin on one Ag and one O, it has 1 Ag at 2.25 Å and 5 K at 2.51 to 2.65 Å, where O had 1 Ag at 2.00 Å and 5 K at 2.55 to 2.61 Å. At a charge of −1, it has 5 K at 2.40 to 2.59 Å and 1 Ag at 2.47 Å, where O had 1 Ag at 2.00 Å and 5 K at 2.55 to 2.61 Å, and lies 0.3 Å off the site.", "At a charge of −1 at least one starting structure didn't settle, or rearranged the whole cell, and is left out.", "HSE06 often makes so wide a gap too narrow, by a few tenths of an eV or, in the widest, by over 2 eV, so levels may lie further from one edge or both than is given, and one just inside the true gap may be missed."], "on_the_method": {"known_error": "Twenty donors' levels were 0.13 eV from measured ones on average, but the eight deeper than 0.1 eV were 0.3 off and the worst 1.2."}}, "run_times": {"this_property": ["Our DFT code, r²SCAN single point, 2 runs (9 atoms): 5 s (75 k-points) and 7 s (150 k-points) on 4 vCPUs.", "Our DFT code, r²SCAN single point with band energies, 3 runs (9 atoms): from 5 s (75 k-points, bands at 22 k-points) to 15 s (75 k-points, bands at 45 k-points) on 4 vCPUs (Intel Xeon), summing to 34 s.", "Our DFT code, HSE06 single point with band energies (9 atoms, 75 k-points, bands at 3 k-points): 51 s on 16 vCPUs (Intel Xeon).", "Our DFT code, r²SCAN DFPT Γ-point phonons, permittivity and Born charges with their ground state (9 atoms, 64 k-points, further k-points of its own for the field's response): 59 s on 4 vCPUs (Intel Xeon Platinum 8488C).", "pydefect, finite-size charge corrections, 12 runs: 2 to 4 s each on 4 vCPUs (AMD EPYC), summing to 38 s.", "Its runs, timed or not, include those on the perfect crystal, and the semilocal search for the defect's structures."]}}